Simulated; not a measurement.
{"formula": "Ba4SnSbO", "space_group": "Cmcm", "property": "a calculation that gave no result", "of": {"calculation": "a Mössbauer calculation", "settings": {"element": "Sn"}}, "method": {"name": "a Mössbauer calculation, for the crystal as relaxed in r²SCAN+rVV10", "program": "dft"}, "caution": "The crystal's structure or ground state is in some doubt; see the notes after the results.", "structure": {"cell": {"a": 7.463, "b": 18.299, "c": 7.451}, "sites": [["Ba", "4c", 0, 0.0747, 0.25], ["Ba", "4c", 0, 0.4145, 0.25], ["Ba", "8d", 0.25, 0.25, 0], ["Sn", "4c", 0, 0.6129, 0.25], ["Sb", "4c", 0, 0.8859, 0.25], ["O", "4c", 0, 0.262, 0.25]], "relaxed_in": "r²SCAN+rVV10", "starting_structure": "a calculated one from the Alexandria database"}, "ground_state": {"method": "r²SCAN+rVV10", "program": "dft", "energy_above_hull_meV_per_atom": 82, "magnetic_order": "ferromagnetic", "kind_of_order_is_decided_in_this_method": false}, "notes_on_the_results": {"notes": ["The electrons settled in another state when they were calculated again.", "The remaining notes are on the crystal's structure and ground state.", "The magnetic order is undecided, since the lowest states are too close to rank with confidence. DFT often gives a metal weak moments that the real one lacks, so this one's may not be real.", "The moments vanish in a run with spin–orbit coupling, so the magnetic order that is given may exist only without it."]}, "run_times": {"this_calculation": ["r²SCAN+rVV10 single point with electric field gradients, 2 runs (14 atoms, 420 k-points, spin-polarised): 2.6 to 4.0 min each on 16 vCPUs (Intel Xeon)."]}}